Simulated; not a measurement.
{"material": "amorphous Si₃₉B₃₅Al₂₆ oxynitride with 38% N", "family": "silicate glasses and oxynitrides", "design": {"base": "Si", "second": "Al", "second_percent": 26, "third": "B", "third_percent": 35, "fourth": null, "fourth_percent": 0, "nitrogen": 38}, "nominal_atomic_percent": {"Al": 10.72, "B": 14.44, "N": 22.33, "O": 36.43, "Si": 16.09}, "method": "One cell of this glass, which learned potentials quenched from the melt and DFT then relaxed. One cell's values scatter about the glass's. Springs kept the hot anions from pairing. So fast a quench leaves more disorder than a real glass has, and the composition may really crystallise or unmix. VASP then calculated the cells in r²SCAN+rVV10 at one k-point, without spin. A cell counts as relaxed if no force is over 0.15 eV/Å. A learned potential proposes how the ions follow a strain or a field, and directions in which it slides are pinned. That can leave one cell's modulus a fifth too high. The moduli are Voigt's averages, an upper bound. Neighbours are counted within 1.32 times the cation's usual distance to its three nearest anions, and their means are over the cations. The mean bond length averages each kind of bond's median. The formation energy is from the elements' crystals and molecules, whose runs had their own cutoff and k-meshes, with no correction. The electrons' responses are plain r²SCAN's. The spectrum is of independent electrons on a finer mesh, with the empty bands raised by HSE06's shift. Tauc's line is fitted where α is 30,000 to 200,000 per cm, and no gap is given where it ends well below the cells' lowest transitions. The index is at 633 nm, from ε∞ in a finite field, with that spectrum's dispersion.", "check_against_measurements": {"summary": "Against measurements on dense films and bulk glasses of oxides and oxynitrides, this method's mean error, and its root-mean-square error in a change, were: density 1% low and 5% (45 cases); Young's modulus 18% low and 21% (29 cases); index 1% high and 3% (34 cases); dielectric constant κ 3% low and 37% (76 cases); Tauc gap 13% low and 23% (31 cases, and 1 with no value). Over amorphous materials of all sorts, they were 1% high and 2% for 50 bond lengths, and 1% high and 13% for 53 coordination numbers. No formation energy or thermal conductivity was compared.", "properties": {"density": {"bar": "met", "least_change_taken_as_resolved": "12%"}, "Young's modulus": {"bar": "missed, with an error in a change of 21% (23% among films), against a bar of 11% and 64% for predicting no change", "least_change_taken_as_resolved": "26%"}, "refractive index": {"bar": "missed, with an error in a change of 4.1% among films, against a bar of 3.5% and 19% for predicting no change", "least_change_taken_as_resolved": "7%"}, "dielectric constant κ": {"bar": "missed, with an error in a change of 37% (45% among films), against a bar of 15% and 90% for predicting no change", "least_change_taken_as_resolved": "57%"}, "Tauc gap": {"bar": "missed, with an error in a change of 23%, against a bar of 9% and 39% for predicting no change", "least_change_taken_as_resolved": "26%"}, "mean bond length": {"bar": "missed, with an error in a change of 2.7% among films, against a bar of 2% and 22% for predicting no change", "least_change_taken_as_resolved": "4%"}, "mean coordination number": {"bar": "missed, with an error in a change of 13% (15% among films), against a bar of 10% and 69% for predicting no change", "least_change_taken_as_resolved": "17%"}}}, "caution": "Some of these results are doubtful; see the notes after them.", "atoms_in_the_cell": {"Al": 10, "B": 14, "N": 22, "O": 35, "Si": 16}, "density_g_per_cm3": 2.562, "youngs_modulus_gpa": 123.294, "mean_coordination": 3.775, "mean_bond_length_angstrom": 1.653, "formation_energy_ev_per_atom": -2.115, "static_dielectric_constant": 6.495, "refractive_index": 1.706, "tauc_gap_ev": 5.524, "bulk_modulus_gpa": 87.889, "shear_modulus_gpa": 48.687, "electronic_dielectric_constant": 2.855, "hse06_gap_between_levels_at_gamma_ev": 4.917, "failures": [], "structure_from_the_learned_potential": {"cubic_cell_side_angstrom": 10.41, "positions_angstrom": {"Al": [[5.448, 2.301, 2.596], [7.9, 9.356, 8.28], [6.801, 6.591, 1.289], [2.703, 6.555, 8.513], [5.076, 9.278, 1.966], [5.184, 0.35, 4.452], [0.291, 8.42, 8.865], [8.003, 9.356, 5.226], [5.891, 7.648, 4.094], [0.348, 2.525, 1.623]], "B": [[1.523, 8.471, 4.215], [7.123, 2.74, 4.941], [1.481, 0.635, 2.996], [0.642, 2.01, 4.753], [2.671, 1.14, 5.989], [8.855, 8.007, 10.213], [6.659, 7.8, 6.985], [2.873, 3.732, 2.542], [3.297, 3.068, 0.118], [1.201, 7.236, 6.332], [2.465, 9.621, 2.259], [9.448, 3.934, 4.53], [7.15, 1.021, 6.606], [2.639, 8.464, 0.086]], "N": [[9.107, 3.219, 1.376], [7.045, 3.403, 9.46], [6.037, 6.997, 5.955], [1.262, 0.989, 5.621], [6.316, 8.273, 8.317], [0.305, 1.24, 0.264], [9.168, 9.346, 9.74], [2.37, 0.562, 1.806], [5.771, 4.693, 7.848], [2.35, 4.407, 3.766], [3.223, 8.572, 1.603], [0.145, 3.324, 5.243], [4.283, 3.642, 2.74], [9.98, 5.157, 3.919], [7.177, 2.466, 6.381], [0.728, 1.789, 3.313], [3.08, 1.823, 9.88], [1.667, 9.65, 3.434], [8.115, 3.46, 4.173], [1.04, 8.437, 5.551], [7.551, 8.534, 3.717], [7.959, 5.565, 2.253]], "O": [[4.79, 4.595, 5.43], [7.971, 8.364, 6.712], [2.813, 1.481, 7.306], [1.997, 7.308, 3.64], [5.694, 7.559, 2.203], [9.165, 10.049, 1.919], [4.321, 10.112, 8.437], [7.629, 0.561, 7.761], [1.42, 7.622, 0.025], [7.956, 1.108, 0.124], [6.101, 2.152, 4.235], [5.24, 0.589, 2.543], [4.323, 3.908, 10.253], [4.829, 9.066, 3.952], [2.836, 5.992, 1.475], [5.506, 9.387, 0.251], [5.242, 2.08, 8.118], [8.028, 7.893, 0.947], [0.121, 9.704, 7.652], [0.245, 5.544, 1.318], [4.297, 6.332, 3.646], [3.727, 0.974, 5.167], [9.416, 10.279, 5.293], [9.44, 7.087, 9.457], [6.643, 0.118, 5.627], [3.74, 6.259, 7.229], [2.1, 9.675, 9.909], [1.978, 5.318, 9.527], [9.868, 7.606, 2.644], [2.294, 3.33, 1.294], [5.995, 5.886, 10.389], [3.631, 7.848, 9.54], [6.75, 3.071, 1.68], [1.316, 5.935, 5.871], [1.308, 7.366, 7.741]], "Si": [[1.921, 0.74, 0.18], [0.383, 10.011, 6.094], [9.323, 0.267, 0.398], [5.719, 4.563, 9.579], [3.206, 7.088, 2.594], [6.463, 3.112, 7.805], [7.821, 2.684, 0.349], [4.029, 4.727, 4.037], [5.025, 8.879, 9.226], [1.019, 4.784, 4.751], [9.606, 6.01, 2.513], [5.112, 5.701, 6.632], [8.01, 3.896, 2.501], [8.615, 8.63, 2.462], [3.916, 1.262, 8.438], [1.532, 6.003, 0.485]]}}, "structure_relaxed_by_dft": {"cubic_cell_side_angstrom": 10.406, "positions_angstrom": {"Al": [[5.446, 2.292, 2.588], [7.902, 9.344, 8.272], [6.797, 6.595, 1.288], [2.704, 6.545, 8.51], [5.08, 9.268, 1.963], [5.181, 0.352, 4.441], [0.306, 8.425, 8.874], [8.001, 9.359, 5.221], [5.879, 7.64, 4.095], [0.358, 2.535, 1.617]], "B": [[1.521, 8.469, 4.214], [7.118, 2.735, 4.934], [1.476, 0.634, 3.0], [0.635, 2.008, 4.746], [2.675, 1.144, 5.975], [8.849, 8.002, 10.208], [6.661, 7.783, 6.981], [2.852, 3.716, 2.549], [3.295, 3.072, 0.111], [1.198, 7.24, 6.336], [2.472, 9.62, 2.26], [9.435, 3.94, 4.535], [7.133, 1.015, 6.601], [2.645, 8.463, 0.094]], "N": [[9.105, 3.223, 1.377], [7.044, 3.409, 9.46], [6.03, 6.99, 5.946], [1.266, 0.993, 5.617], [6.32, 8.249, 8.314], [0.307, 1.242, 0.26], [9.156, 9.345, 9.737], [2.375, 0.566, 1.809], [5.779, 4.694, 7.84], [2.34, 4.403, 3.775], [3.222, 8.569, 1.595], [0.14, 3.324, 5.245], [4.262, 3.616, 2.748], [9.967, 5.171, 3.927], [7.169, 2.46, 6.375], [0.716, 1.792, 3.31], [3.091, 1.82, 9.876], [1.666, 9.644, 3.429], [8.109, 3.458, 4.17], [1.026, 8.436, 5.549], [7.538, 8.538, 3.711], [7.956, 5.571, 2.25]], "O": [[4.798, 4.574, 5.426], [7.974, 8.364, 6.704], [2.832, 1.479, 7.296], [2.016, 7.306, 3.648], [5.679, 7.549, 2.202], [9.165, 10.054, 1.919], [4.323, 10.098, 8.435], [7.612, 0.55, 7.756], [1.417, 7.618, 0.028], [7.948, 1.113, 0.131], [6.096, 2.143, 4.224], [5.257, 0.577, 2.525], [4.321, 3.918, 10.251], [4.814, 9.061, 3.943], [2.836, 5.988, 1.482], [5.513, 9.371, 0.251], [5.252, 2.072, 8.124], [8.023, 7.894, 0.956], [0.132, 9.704, 7.658], [0.246, 5.547, 1.331], [4.304, 6.316, 3.654], [3.727, 0.99, 5.143], [9.411, 10.289, 5.29], [9.442, 7.083, 9.453], [6.631, 0.108, 5.614], [3.739, 6.253, 7.223], [2.091, 9.669, 9.909], [1.979, 5.311, 9.528], [9.869, 7.622, 2.643], [2.268, 3.326, 1.29], [5.992, 5.898, 10.379], [3.634, 7.838, 9.532], [6.742, 3.081, 1.674], [1.311, 5.937, 5.881], [1.316, 7.373, 7.747]], "Si": [[1.924, 0.746, 0.182], [0.383, 10.017, 6.098], [9.32, 0.274, 0.396], [5.719, 4.57, 9.573], [3.223, 7.088, 2.595], [6.469, 3.109, 7.804], [7.824, 2.691, 0.349], [4.02, 4.709, 4.041], [5.028, 8.86, 9.22], [1.008, 4.788, 4.76], [9.602, 6.022, 2.524], [5.109, 5.691, 6.624], [8.009, 3.902, 2.498], [8.607, 8.637, 2.461], [3.924, 1.258, 8.435], [1.531, 6.0, 0.493]]}}, "notes_on_the_results": {"known_limit": "Over the 6 cells of amorphous Si₃₉B₃₅Al₂₆ oxynitride with 38% N, 5 of the 84 B atoms have only two neighbours. The learned potential's fast quench often leaves such atoms, so boron's coordination here, and the properties that depend on it, needn't be a real glass's."}, "run_times": ["melt and quench on the learned potential PET-MAD-S 1.6 (with VASP's single points, to correct its pressure), 6 runs (97 atoms): 2,641 to 3,030 s each on 4 vCPUs (Intel Xeon).", "r²SCAN+rVV10 relaxation in VASP, 6 runs (97 atoms): 181 to 498 s each on 16 vCPUs (AMD EPYC, Intel Xeon).", "r²SCAN response to a field in VASP, 4 runs (97 atoms): 678 to 1,167 s each on 16 vCPUs (AMD EPYC, Intel Xeon).", "r²SCAN+rVV10 force constants in VASP, 4 runs (97 atoms): 497 to 1,034 s each on 16 vCPUs (AMD EPYC).", "r²SCAN+rVV10 elastic constants in VASP, 6 runs (97 atoms): 562 to 847 s each on 16 vCPUs (AMD EPYC, Intel Xeon).", "HSE06 levels in VASP, 4 runs (97 atoms): 65 to 126 s each on 16 vCPUs (AMD EPYC, Intel Xeon).", "r²SCAN optical spectrum in VASP, 4 runs (97 atoms): 298 to 647 s each on 16 vCPUs (AMD EPYC)."]}